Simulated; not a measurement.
{"formula": "Rb3AgPu2Se6", "space_group": "C2/m", "property": "electric field gradients and quadrupole couplings", "method": {"name": "r²SCAN+rVV10", "program": "dft", "known_error": "In our tests on 74 crystals, none a known magnet or with a U, 83 quadrupole couplings lay typically 10% from the measured ones, but small ones can be far off, and in four salts with nearly degenerate d orbitals Fe's Mössbauer splittings were mostly 1.6 to 3 times too large."}, "notes": ["The gradients are for atoms at rest. Vzz is the tensor's principal value of largest size. A coupling is the size of eQVzz/h, for the isotope's tabulated quadrupole moment Q (Stone, IAEA, INDC(NDS)-0833, 2021). A site's number counts its element's sites in the structure's order.", "Spin–orbit coupling is left out, which can move the gradients at and beside Pu. In our tests it moved some heavy elements' by next to nothing, and Bi's in Bi₂Se₃ by over half.", "The gradients are those of the magnetic state, whose order, uneven filling of the orbitals or slight distortion can give a site a gradient or an asymmetry that the structure's symmetry forbids. Where it makes a site's atoms differ, the largest is given. An NQR line leaves out the hyperfine field of that order, which would split it.", "The remaining notes are on the crystal's structure and ground state.", "A partly filled 5f shell has several states in r²SCAN, and a calculation can end in one that is up to 0.1 eV per atom above the lowest, with another gap and another ranking of the magnetic orders.", "r²SCAN puts the filled 5f levels of plutonium too high and the empty ones too low, so the real gap may be much wider than r²SCAN's.", "r²SCAN+rVV10 can choose the wrong magnetic order, or give one to a crystal that really has none."], "caution": "Some of these results are doubtful; see the notes after them.", "values": {"sites": {"Rb1": {"Vzz_1e21_V_per_m2": -5.79, "asymmetry": 0.12, "Vzz_axis": "at 36° to its shortest bond (to Se)", "isotope": "87Rb", "quadrupole_coupling_size_MHz": 18.7, "highest_NQR_line_MHz": 9.36}, "Rb2": {"Vzz_1e21_V_per_m2": -5.78, "asymmetry": 0.12, "Vzz_axis": "at 43° to its shortest bond (to Se)", "isotope": "87Rb", "quadrupole_coupling_size_MHz": 18.7, "highest_NQR_line_MHz": 9.35}, "Ag": {"Vzz_1e21_V_per_m2": 2.06, "asymmetry": 0.03}, "Pu": {"Vzz_1e21_V_per_m2": null}, "Se1": {"Vzz_1e21_V_per_m2": 5.66, "asymmetry": 0.42}, "Se2": {"Vzz_1e21_V_per_m2": -2.76, "asymmetry": 0.93}}}, "structure": {"cell": {"a": 7.342, "b": 12.524, "c": 8.182, "beta": 106.48}, "sites": [["Rb", "2a", 0, 0, 0], ["Rb", "4g", 0, 0.3429, 0], ["Ag", "2d", 0, 0.5, 0.5], ["Pu", "4h", 0, 0.1681, 0.5], ["Se", "4i", 0.2198, 0, 0.6907], ["Se", "8j", 0.2408, 0.3257, 0.6998]], "relaxed_in": "r²SCAN+rVV10", "starting_structure": "a calculated one from the Alexandria database"}, "ground_state": {"method": "r²SCAN+rVV10", "program": "dft", "energy_above_hull_meV_per_atom": 59, "magnetic_order": "antiferromagnetic"}, "notes_on_the_results": {"notes": ["In 10²¹ V/m², Vzz comes out as −16.8 (asymmetry 0.50) at Pu. That isn't given as a value, since the f shell may be partly filled, and this calculation can't be relied on for which of its orbitals are filled.", "Where the asymmetry is near 1, Vzz's sign and axis say little.", "The remaining notes are on the crystal's structure and ground state.", "The ground state's moments on plutonium are the spins alone, without the orbital moments that spin–orbit coupling brings. The real moments on plutonium, and their order, may be quite different, or they may vanish.", "The ground state's band edges weren't searched for again with spin–orbit coupling, so its gap with that may be too wide."]}, "run_times": {"this_property": ["r²SCAN+rVV10 single point with electric field gradients (24 atoms, 75 k-points, spin-polarised): 3.1 min on 16 vCPUs (Intel Xeon)."]}}